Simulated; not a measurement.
{"molecule": "InH2(NHMe)", "what": "The cross section and rate for the ionisation of dihydrido(methylamido)indium by electrons, with its polarisability, in the gas", "formula": "CH6InN", "ligands": {"NHMe": "methylamido"}, "about": "Each species is calculated as one molecule in vacuum, in its lowest form found. Molecules are chosen to fill series, and some have never been made.", "series": ["The ions of MH2(NHMe), in the gas", "The ions of InH2X, in the gas", "The ions of InH₃₋ₙ(NHMe)ₙ, in the gas"], "method": {"structure": "The lowest form found of the neutral, a singlet, from starts that the learned potential OrbMol-v2 proposed. It was relaxed in ωB97X-D3(BJ), in PySCF.", "cross_section": "The binary-encounter-Bethe (BEB) model of Kim and Rudd (Phys. Rev. A 50, 3954), a formula with no fitted constant, on the binding and kinetic energies of Hartree–Fock orbitals from PySCF 2.15.1. Those are in def2-TZVP. The level with the largest share (100%) of the orbital that ωB97X-D3(BJ)'s ion lacks is moved to ωB97M-V's vertical ionisation energy, as is any that lies above that, and the others keep Hartree–Fock's energies, which are often too deep. The rates depend strongly on those levels, so they're rougher than the peak. It's the total over all the ions that a collision gives, but leaves out excitation followed by autoionisation. Orbitals of like energies are listed together. Atoms beyond Ne have that basis uncontracted, and SBKJC core potentials, after Huo and Kim (Chem. Phys. Lett. 319, 576). Ionisation from those cores is left out.", "on_G₀W₀'s_levels": "The same sum, on ωB97X-D3(BJ)'s orbitals in that basis, with their binding energies from PySCF's G₀W₀ (density-fitted, by analytic continuation), and with no level moved. Each estimates a band of the photoelectron spectrum, without spin–orbit coupling, though beyond about 20 eV a real band often breaks up into satellites. Levels that DFT puts deeper than 40 eV only keep DFT's energies, and are marked so. A level's make-up is Löwdin's, in the free atoms' orbitals.", "dipole_and_polarisability": "ωB97M-V without its VV10 term, in PySCF, with all electrons in x2c-TZVPPall and diffuse functions. The polarisability is the electronic part alone, from the dipole in small static fields."}, "checks_against_measurements": ["On 13 measured peak cross sections of main-group molecules (etchants, CO2 and halides of Si, Ga, Ge and Sn), BEB on Hartree–Fock's levels is off by a mean of 1.54 Å² (20.6%), and it misses the limits that were set beforehand (20% in values, 50% in their differences, and 85% of those with the right sign). Its mean signed error is -9.8%, and its largest is 3.71 Å². Its differences between related molecules are 38% off, and 10 of the 11 that are clearly not zero have the right sign. On those 13, BEB on G₀W₀'s levels is off by 22.7%, and misses the limits too. On 7 more (alcohols, oxides of nitrogen and C2H2), which are too few to judge, the two are off by 12.5% and 20.6%, or 16.1% and 19.5% with a rough value for SiMe4.", "The rates, and the cross sections away from the peak, aren't checked.", "On 240 measured photoelectron bands up to 20 eV, of 50 small closed-shell molecules with no metal (matched in order), G₀W₀ is off by a mean of 0.24 eV (1.6%) and at most 1.0 eV, which passes the limit of 3% that was set beforehand. On 58 measured first bands of closed shells, many with heavy atoms, G₀W₀ is off by a mean of 0.15 eV (1.3%) and at most 0.5 eV, which passes the limit of 3% that was set beforehand. Radicals' aren't checked.", "On 16 measured polarisabilities (of hydrides, halides, three metallocenes and OsO4), ωB97M-V is off by a mean of 0.31 Å³ (3.6%), which passes the limit of 6% that was set beforehand, as do its trends. It had no case like this one, so this counts as unchecked."], "vertical_ionisation_energy_eV": {"ωB97M-V": 8.4, "PBE0-D3(BJ)": 8.28, "r²SCAN-D4": 8.25, "B2GP-PLYP-D3(BJ)": 8.4, "CCSD(T)": 8.49}, "Hartree–Fock_orbitals_[binding_eV,kinetic_eV,electrons]": [[9.4, 39.7, 2, "moved to the ionisation energy"], [11.2, 18.8, 2], [11.7, 36.1, 2], [14.0, 25.6, 2], [15.4, 32.6, 2], [15.5, 26.9, 2], [17.1, 30.8, 2], [23.6, 41.9, 2], [27.7, 119.4, 10], [31.0, 52.2, 2], [97.1, 89.6, 6], [144.4, 59.7, 2], [305.7, 436.0, 2], [422.2, 601.9, 2]], "BEB_cross_section_Å²": {"10 eV": 0.283, "12 eV": 0.765, "15 eV": 1.91, "20 eV": 4.12, "30 eV": 7.1, "50 eV": 9.71, "70 eV": 10.3, "100 eV": 10.0, "200 eV": 8.14, "500 eV": 4.92, "1000 eV": 3.03}, "its_peak": {"eV": 74, "Å²": 10.3}, "BEB_rate_coefficient_for_Maxwellian_electrons_m³_per_s": {"kT = 2 eV": {"value": 4.2e-16, "with_the_methods'_highest_and_lowest_ionisation_energies": [4e-16, 4.5e-16]}, "kT = 3 eV": {"value": 2.8e-15, "with_the_methods'_highest_and_lowest_ionisation_energies": [2.7e-15, 2.9e-15]}, "kT = 5 eV": {"value": 1.6e-14, "with_the_methods'_highest_and_lowest_ionisation_energies": [1.6e-14, 1.6e-14]}, "kT = 10 eV": {"value": 7.5e-14, "with_the_methods'_highest_and_lowest_ionisation_energies": [7.4e-14, 7.6e-14]}}, "on_G₀W₀'s_levels": {"G₀W₀_levels_[binding_eV,kinetic_eV,electrons,make-up]": [[8.6, 40.4, 2, "77% N 2p"], [10.8, 19.9, 2, "66% H 1s, 27% In 5p"], [11.1, 38.5, 2, "40% N 2p, 31% H 1s"], [13.5, 27.9, 2, "40% H 1s, 34% C 2p"], [14.6, 27.3, 2, "54% C 2p, 30% H 1s"], [14.6, 32.3, 2, "32% N 2p, 23% H 1s"], [15.9, 30.6, 2, "36% N 2p, 25% C 2p"], [21.1, 44.4, 2, "34% H 1s, 27% C 2s"], [24.3, 117.7, 10, "96% In 4d"], [26.6, 51.9, 2, "47% N 2s"], [84.9, 89.9, 6, "100% In 4p", "DFT's"], [128.0, 60.5, 2, "99% In 4s", "DFT's"], [279.8, 435.5, 2, "99% C 1s", "DFT's"], [391.3, 601.4, 2, "100% N 1s", "DFT's"]], "BEB_cross_section_Å²": {"10 eV": 0.229, "12 eV": 0.817, "15 eV": 2.08, "20 eV": 4.5, "30 eV": 7.81, "50 eV": 10.6, "70 eV": 11.2, "100 eV": 10.9, "200 eV": 8.81, "500 eV": 5.32, "1000 eV": 3.28}, "its_peak": {"eV": 74, "Å²": 11.2}, "BEB_rate_coefficient_for_Maxwellian_electrons_m³_per_s": {"kT = 2 eV": 4.2e-16, "kT = 3 eV": 2.9e-15, "kT = 5 eV": 1.7e-14, "kT = 10 eV": 8.1e-14}, "agreement": "Its first level, at 8.61 eV, is 2% above ωB97M-V's vertical ionisation energy. Its peak is 8% above that on Hartree–Fock's levels, and its rate at kT = 3 eV is 5% above theirs."}, "in_ωB97M-V": {"dipole_moment_D": 0.36, "mean_polarisability_Å³": 9.21}, "atoms_in_ωB97X-D3(BJ)_Å": "In 0.000 0.000 0.000; H -1.446 -0.678 0.608; H 0.377 0.523 -1.584; C 2.815 0.762 1.057; N 1.496 0.215 1.318; H 2.893 1.053 0.006; H 3.615 0.036 1.252; H 3.025 1.657 1.657; H 1.374 -0.066 2.278", "run_times": ["ωB97X-D3(BJ) relaxations of a neutral species, with its vibrations, and its single points in four functionals and with spin–orbit coupling, and its ions at that structure, its Hartree–Fock orbitals and its dipole in small fields, in PySCF (9 atoms): 227 s on 4 vCPUs (AMD EPYC).", "ωB97X-D3(BJ) single points of a neutral and its cation, with the neutral's Hartree–Fock orbitals and G0W0 levels, in PySCF (9 atoms): 16 s on 4 vCPUs (AMD EPYC)."]}